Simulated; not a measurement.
{"formula": "Sn4(C2O4)(PO4)2", "space_group": "P2_1/c", "property": "band gap", "method": {"name": "HSE06, without phonons or spin–orbit coupling, but for the values that name the coupling", "program": "dft", "known_error": "In our tests on 31 oxides and halides of Zn, Cd, Ga, In, Ge, Sn or Sb, HSE06's gap was nearly always narrower than the measured one, by 0.55 eV on average."}, "notes": ["The change that spin–orbit coupling makes to the gap is from HSE06 made self-consistent with it."], "values": {"band_gap_eV": 3.29, "gap_type": "direct", "valence_top_at": "Γ", "conduction_bottom_at": "Γ", "least_direct_gap_eV": 3.29, "band_gap_with_spin_orbit_eV": 3.29, "least_direct_gap_with_spin_orbit_eV": 3.29}, "structure": {"cell": {"a": 4.753, "b": 5.899, "c": 22.227, "beta": 96.16}, "sites": [["Sn", "4e", 0.2309, 0.128, 0.0682], ["Sn", "4e", 0.2512, 0.6589, 0.183], ["C", "4e", 0.4382, 0.5858, 0.0213], ["P", "4e", 0.2242, 0.7322, 0.8268], ["O", "4e", 0.0904, 0.1841, 0.6627], ["O", "4e", 0.2415, 0.5928, 0.2764], ["O", "4e", 0.2663, 0.5121, 0.0558], ["O", "4e", 0.348, 0.5018, 0.8109], ["O", "4e", 0.3648, 0.6692, 0.3867], ["O", "4e", 0.4828, 0.2132, 0.982]], "relaxed_in": "r²SCAN", "starting_structure": "a calculated one from the Materials Project"}, "ground_state": {"method": "r²SCAN", "program": "dft", "energy_above_hull_meV_per_atom": 112, "band_gap_eV": 2.43, "band_gap_with_spin_orbit_eV": 2.43, "magnetic_order": "none"}, "run_times": {"this_property": ["HSE06 single point with band energies (40 atoms, 18 k-points, bands at 6 k-points): 48 s on 32 vCPUs (AMD EPYC).", "HSE06 single point (40 atoms, 12 k-points): 31 s on 16 vCPUs (AMD EPYC).", "HSE06+SOC single point (40 atoms, 12 k-points): 1.9 min on 32 vCPUs (AMD EPYC).", "Together these used 96 vCPU-minutes."]}}